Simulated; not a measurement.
{"formula": "C18H16O5", "space_group": "Cc", "property": "electric field gradients and quadrupole couplings", "method": {"name": "r²SCAN+rVV10", "program": "dft", "known_error": "In our tests on 74 crystals, 83 quadrupole couplings of various elements lay typically 10% from the measured ones, and within 25% four times in five, though small ones can be far off."}, "notes": ["The gradients are for atoms at rest. Vzz is the tensor's principal value of largest size. A coupling is the size of eQVzz/h, for the isotope's tabulated quadrupole moment Q (Stone, IAEA, INDC(NDS)-0833, 2021). A site's number counts its element's sites in the structure's order.", "Our tests had no ²H. Where water or a CH₃, NH₃ or NH₄ group turns, a measured coupling is an average, and can be far smaller.", "The remaining notes are on the crystal's structure and ground state.", "In a crystal of molecules, the gap in r²SCAN+rVV10 was typically 35 to 45% narrower than by G₀W₀ in our tests."], "caution": "Some of these results are doubtful; see the notes after them.", "values": {"sites": {"C1": {"Vzz_1e21_V_per_m2": -3.46, "asymmetry": 0.77}, "C2": {"Vzz_1e21_V_per_m2": 2.85, "asymmetry": 0.22}, "C3": {"Vzz_1e21_V_per_m2": -1.0, "asymmetry": 0.1}, "C4": {"Vzz_1e21_V_per_m2": 5.23, "asymmetry": 0.22}, "C5": {"Vzz_1e21_V_per_m2": -3.49, "asymmetry": 0.76}, "C6": {"Vzz_1e21_V_per_m2": 1.85, "asymmetry": 0.26}, "C7": {"Vzz_1e21_V_per_m2": 2.37, "asymmetry": 0.36}, "C8": {"Vzz_1e21_V_per_m2": -3.36, "asymmetry": 0.17}, "C9": {"Vzz_1e21_V_per_m2": 3.19, "asymmetry": 0.2}, "C10": {"Vzz_1e21_V_per_m2": 1.15, "asymmetry": 0.18}, "C11": {"Vzz_1e21_V_per_m2": 2.18, "asymmetry": 0.23}, "C12": {"Vzz_1e21_V_per_m2": 2.93, "asymmetry": 0.18}, "C13": {"Vzz_1e21_V_per_m2": 2.76, "asymmetry": 0.14}, "C14": {"Vzz_1e21_V_per_m2": 2.91, "asymmetry": 0.29}, "C15": {"Vzz_1e21_V_per_m2": 4.89, "asymmetry": 0.08}, "C16": {"Vzz_1e21_V_per_m2": 1.09, "asymmetry": 0.34}, "C17": {"Vzz_1e21_V_per_m2": -4.9, "asymmetry": 0.8}, "C18": {"Vzz_1e21_V_per_m2": 2.19, "asymmetry": 0.53}, "H1": {"Vzz_1e21_V_per_m2": 2.63, "asymmetry": 0.03, "isotope": "2H", "quadrupole_coupling_size_MHz": 0.182, "highest_NQR_line_MHz": 0.138}, "H2": {"Vzz_1e21_V_per_m2": 2.84, "asymmetry": 0.07, "isotope": "2H", "quadrupole_coupling_size_MHz": 0.196, "highest_NQR_line_MHz": 0.151}, "H3": {"Vzz_1e21_V_per_m2": 2.78, "asymmetry": 0.05, "isotope": "2H", "quadrupole_coupling_size_MHz": 0.192, "highest_NQR_line_MHz": 0.147}, "H4": {"Vzz_1e21_V_per_m2": 2.74, "asymmetry": 0.05, "isotope": "2H", "quadrupole_coupling_size_MHz": 0.189, "highest_NQR_line_MHz": 0.144}, "H5": {"Vzz_1e21_V_per_m2": 2.88, "asymmetry": 0.06, "isotope": "2H", "quadrupole_coupling_size_MHz": 0.199, "highest_NQR_line_MHz": 0.152}, "H6": {"Vzz_1e21_V_per_m2": 2.77, "asymmetry": 0.04, "isotope": "2H", "quadrupole_coupling_size_MHz": 0.192, "highest_NQR_line_MHz": 0.146}, "H7": {"Vzz_1e21_V_per_m2": 2.85, "asymmetry": 0.05, "isotope": "2H", "quadrupole_coupling_size_MHz": 0.197, "highest_NQR_line_MHz": 0.15}, "H8": {"Vzz_1e21_V_per_m2": 2.88, "asymmetry": 0.08, "isotope": "2H", "quadrupole_coupling_size_MHz": 0.199, "highest_NQR_line_MHz": 0.153}, "H9": {"Vzz_1e21_V_per_m2": 2.85, "asymmetry": 0.06, "isotope": "2H", "quadrupole_coupling_size_MHz": 0.197, "highest_NQR_line_MHz": 0.151}, "H10": {"Vzz_1e21_V_per_m2": 2.77, "asymmetry": 0.05, "isotope": "2H", "quadrupole_coupling_size_MHz": 0.191, "highest_NQR_line_MHz": 0.146}, "H11": {"Vzz_1e21_V_per_m2": 2.82, "asymmetry": 0.05, "isotope": "2H", "quadrupole_coupling_size_MHz": 0.195, "highest_NQR_line_MHz": 0.149}, "H12": {"Vzz_1e21_V_per_m2": 2.83, "asymmetry": 0.08, "isotope": "2H", "quadrupole_coupling_size_MHz": 0.196, "highest_NQR_line_MHz": 0.151}, "H13": {"Vzz_1e21_V_per_m2": 2.82, "asymmetry": 0.09, "isotope": "2H", "quadrupole_coupling_size_MHz": 0.195, "highest_NQR_line_MHz": 0.15}, "H14": {"Vzz_1e21_V_per_m2": 2.69, "asymmetry": 0.09, "isotope": "2H", "quadrupole_coupling_size_MHz": 0.186, "highest_NQR_line_MHz": 0.143}, "H15": {"Vzz_1e21_V_per_m2": 2.67, "asymmetry": 0.1, "isotope": "2H", "quadrupole_coupling_size_MHz": 0.184, "highest_NQR_line_MHz": 0.143}, "H16": {"Vzz_1e21_V_per_m2": 2.79, "asymmetry": 0.05, "isotope": "2H", "quadrupole_coupling_size_MHz": 0.193, "highest_NQR_line_MHz": 0.147}, "O1": {"Vzz_1e21_V_per_m2": -14.7, "asymmetry": 0.04, "Vzz_axis": "at 90° to its shortest bond (to C)", "isotope": "17O", "quadrupole_coupling_size_MHz": 9.09, "highest_NQR_line_MHz": 2.73}, "O2": {"Vzz_1e21_V_per_m2": -14.4, "asymmetry": 0.04, "Vzz_axis": "at 90° to its shortest bond (to C)", "isotope": "17O", "quadrupole_coupling_size_MHz": 8.92, "highest_NQR_line_MHz": 2.67}, "O3": {"Vzz_1e21_V_per_m2": 17.2, "asymmetry": 0.69, "Vzz_axis": "at 31° to its shortest bond (to C)", "isotope": "17O", "quadrupole_coupling_size_MHz": 10.6, "highest_NQR_line_MHz": 2.96}, "O4": {"Vzz_1e21_V_per_m2": 15.4, "asymmetry": 0.5, "Vzz_axis": "at 33° to its shortest bond (to C)", "isotope": "17O", "quadrupole_coupling_size_MHz": 9.53, "highest_NQR_line_MHz": 2.74}, "O5": {"Vzz_1e21_V_per_m2": 15.4, "asymmetry": 0.51, "Vzz_axis": "at 32° to its shortest bond (to C)", "isotope": "17O", "quadrupole_coupling_size_MHz": 9.53, "highest_NQR_line_MHz": 2.73}}}, "structure": {"cell": {"a": 10.027, "b": 11.55, "c": 12.753, "beta": 104.53}, "sites": [["C", "4a", 0, 0.037, 0], ["C", "4a", 0.0072, 0.3668, 0.6656], ["C", "4a", 0.0095, 0.052, 0.1162], ["C", "4a", 0.0144, 0.0363, 0.6868], ["C", "4a", 0.0269, 0.1714, 0.1582], ["C", "4a", 0.0575, 0.253, 0.697], ["C", "4a", 0.0932, 0.464, 0.6996], ["C", "4a", 0.1946, 0.2417, 0.7622], ["C", "4a", 0.2241, 0.449, 0.7636], ["C", "4a", 0.2444, 0.3121, 0.489], ["C", "4a", 0.2762, 0.3378, 0.7954], ["C", "4a", 0.2941, 0.215, 0.0583], ["C", "4a", 0.3449, 0.3268, 0.0862], ["C", "4a", 0.3729, 0.1199, 0.098], ["C", "4a", 0.3833, 0.1132, 0.8221], ["C", "4a", 0.3871, 0.1744, 0.4087], ["C", "4a", 0.3869, 0.2769, 0.4811], ["C", "4a", 0.4738, 0.3446, 0.1556], ["H", "4a", 0.0385, 0.0138, 0.7723], ["H", "4a", 0.0549, 0.4504, 0.173], ["H", "4a", 0.1844, 0.3381, 0.4089], ["H", "4a", 0.1933, 0.2379, 0.5148], ["H", "4a", 0.1934, 0.2046, 0.0031], ["H", "4a", 0.2484, 0.3829, 0.5464], ["H", "4a", 0.29, 0.4766, 0.2897], ["H", "4a", 0.2809, 0.4011, 0.0551], ["H", "4a", 0.3341, 0.0331, 0.0763], ["H", "4a", 0.3315, 0.1957, 0.3261], ["H", "4a", 0.3341, 0.1024, 0.436], ["H", "4a", 0.3804, 0.329, 0.8448], ["H", "4a", 0.3977, 0.0207, 0.8146], ["H", "4a", 0.423, 0.1402, 0.9062], ["H", "4a", 0.4366, 0.1603, 0.7708], ["H", "4a", 0.4929, 0.1499, 0.4108], ["O", "4a", 0.0418, 0.0454, 0.4591], ["O", "4a", 0.0872, 0.1988, 0.2491], ["O", "4a", 0.238, 0.132, 0.787], ["O", "4a", 0.4528, 0.6304, 0.937], ["O", "4a", 0.4725, 0.2445, 0.586]], "relaxed_in": "r²SCAN+rVV10", "starting_structure": "a measured one from the Crystallography Open Database"}, "ground_state": {"method": "r²SCAN+rVV10", "program": "dft", "energy_above_hull_meV_per_atom": 213, "magnetic_order": "none"}, "notes_on_the_results": {"notes": ["By Löwdin's projections, O3's p orbital along the axis of Vzz holds 1.26 electrons, and the two across it 1.72 each on average; O4's p orbital along the axis of Vzz holds 1.27 electrons, and the two across it 1.71 each on average; O5's p orbital along the axis of Vzz holds 1.27 electrons, and the two across it 1.71 each on average. These counts move charge from anions to cations, so they compare only between sites with like neighbours, and to about 0.03 electron. In our tests such counts followed large changes of a gradient, but not always those of about 10%.", "Where the asymmetry is near 1, Vzz's sign and axis say little."]}, "run_times": {"this_property": ["r²SCAN+rVV10 single point with electric field gradients (78 atoms, 60 k-points): 48 s on 16 vCPUs (Intel Xeon).", "r²SCAN+rVV10 single point (78 atoms, 60 k-points): 99 s on 16 vCPUs (Intel Xeon).", "Together these used 39 vCPU-minutes."]}}